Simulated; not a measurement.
{"formula": "Nb2Ni3S8", "space_group": "Pbam", "property": "elastic stiffness", "method": {"name": "r²SCAN, from the stresses under strains of about 1% with the atoms relaxed, at 0 K", "program": "dft", "known_error": "In our tests of r²SCAN on semiconductors and insulators without moments, the bulk modulus was typically 6% from the measured one (167 crystals), and the shear modulus 4%, mostly too high (57)."}, "notes": ["The constants are the independent ones, in Voigt's notation, with x along a and y in the plane of a and b.", "The first three moduli are a polycrystal's, as Hill's means of Reuss's and Voigt's bounds, and they give the sound speeds and the Debye temperature. The hydrostatic bulk modulus is a single crystal's, in the limit of zero pressure. The minimum conductivity is Cahill's estimate of what vibrations alone would carry in the same solid fully disordered, at high temperature, and isn't the crystal's.", "An elastically stable crystal can still have unstable vibrations."], "caution": "The crystal's structure or ground state is in some doubt; see the notes after the results.", "structure": {"cell": {"a": 10.369, "b": 14.232, "c": 3.332}, "sites": [["Ni", "2a", 0, 0, 0], ["Ni", "4g", 0.1482, 0.267, 0], ["Nb", "4h", 0.1878, 0.8742, 0.5], ["S", "4g", 0.0138, 0.8451, 0], ["S", "4g", 0.2119, 0.0004, 0], ["S", "4h", 0.0791, 0.3594, 0.5], ["S", "4h", 0.2326, 0.7079, 0.5]], "relaxed_in": "r²SCAN", "starting_structure": "a calculated one from the Open Quantum Materials Database"}, "values": {"bulk_modulus_GPa": 36.3, "shear_modulus_GPa": 30.6, "young_modulus_GPa": 71.7, "poisson_ratio": 0.17, "elastically_stable": true, "elastic_constants_GPa": {"C11": 42.3, "C12": 14.6, "C13": 12.1, "C22": 69.0, "C23": 15.6, "C33": 179, "C44": 22.2, "C55": 25.8, "C66": 38.6}, "density_g_per_cm3": 4.18, "hydrostatic_bulk_modulus_GPa": 30.9, "bulk_modulus_bounds_GPa": [30.9, 41.7], "shear_modulus_bounds_GPa": [27.4, 33.9], "universal_anisotropy_index": 1.5, "bulk_over_shear_modulus": 1.19, "young_moduli_along_x_y_z_GPa": [38.8, 63.2, 174], "linear_compressibilities_along_x_y_z_per_TPa": [19.3, 9.62, 3.44], "longitudinal_sound_speed_km_per_s": 4.3, "transverse_sound_speed_km_per_s": 2.71, "mean_sound_speed_km_per_s": 2.98, "debye_temperature_K": 333, "minimum_lattice_thermal_conductivity_W_per_m_K": 0.76}, "ground_state": {"method": "r²SCAN", "program": "dft", "energy_above_hull_meV_per_atom": 0, "magnetic_order": "none"}, "notes_on_the_results": {"notes": ["The remaining notes are on the crystal's structure and ground state.", "In r²SCAN, a gap as narrow as this crystal's is often half the real one, or less."]}, "run_times": {"this_property": ["r²SCAN relaxation in a fixed cell for the elastic constants, 7 runs (26 atoms, 108 k-points): from 22 s (3 steps) to 55 s (5 steps) on 16 vCPUs (AMD EPYC), summing to 5.2 min.", "r²SCAN single point for the elastic constants (26 atoms, 108 k-points): 16 s on 16 vCPUs (AMD EPYC).", "Together these used 87 vCPU-minutes."]}}